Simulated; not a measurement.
{"formula": "La6As3PS2", "space_group": "C2/m", "property": "plasma frequency and Fermi velocity", "method": {"name": "r²SCAN+rVV10", "program": "The DFT code and BoltzTraP2 26.3.1", "known_error": "In our tests on 28 metals, its plasma frequencies missed the measured ones by 13% in the median and were mostly too high, most of all in the magnets Fe and FeSn, at 1.7 and 2.6 times the measured."}, "notes": ["BoltzTraP2 interpolated the bands from 1171 irreducible k-points. The sums over the Fermi surface are at 300 K, without spin–orbit coupling. The plasma frequency is Drude's, unscreened. All electrons are taken to have one mean free path λ, which isn't calculated. Correlations that make electrons heavier are left out."], "structure": {"cell": {"a": 18.639, "b": 4.286, "c": 8.552, "beta": 103.04}, "sites": [["La", "4i", 0.1647, 0, 0.5821], ["La", "4i", 0.1662, 0, 0.0828], ["La", "4i", 0.4997, 0, 0.2546], ["As", "2a", 0, 0, 0], ["As", "4i", 0.3324, 0, 0.6682], ["P", "2c", 0, 0, 0.5], ["S", "4i", 0.3323, 0, 0.165]], "relaxed_in": "r²SCAN+rVV10", "starting_structure": "a calculated one from the Alexandria database"}, "values": {"plasma_frequency_eV": 3.61, "rms_fermi_velocity_1e5_m_per_s": 6.75, "resistivity_times_mean_free_path_1e-16_ohm_m2": 26.2, "lowest_plasma_frequency_eV": 3.59, "highest_plasma_frequency_eV": 3.62, "resistivity_times_mean_free_path_along_best_axis_1e-16_ohm_m2": 25.6, "resistivity_times_mean_free_path_along_worst_axis_1e-16_ohm_m2": 26.7}, "ground_state": {"method": "r²SCAN+rVV10", "program": "dft", "energy_above_hull_meV_per_atom": 7, "magnetic_order": "none"}, "notes_on_the_results": {"notes": ["The plasma frequency is 3.62 eV along b, 3.61 at 3° from c and 3.59 at 3° from the normal to the bc plane, with a root mean square of 3.61. On their own k-mesh, these sums have 0.30 states per eV and atom at the Fermi level.", "The resistivity times λ is 25.6 × 10⁻¹⁶ Ω m² along b, 26.3 normal to the ab plane and 26.7 along a, with a harmonic mean of 26.2."]}, "run_times": {"this_property": ["r²SCAN+rVV10 single point with band energies, 7 runs (12 atoms, 162 k-points): from 16 s (bands at 69 k-points) to 61 s (bands at 1,171 k-points) on 16 vCPUs (AMD EPYC), summing to 3.8 min.", "BoltzTraP2, band interpolation and Boltzmann transport, 4 runs (12 atoms, 4 bands): from 3 s (69 irreducible k-points) to 6 s (1,171 irreducible k-points) on 4 vCPUs (Intel Xeon), summing to 15 s.", "Together these used 62 vCPU-minutes."]}}